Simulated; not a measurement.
{"formula": "C14H17N5", "space_group": "P-1", "property": "effective masses", "method": {"name": "r²SCAN+rVV10 without spin–orbit coupling or phonons, as the bare bands' conductivity masses, averaged over each edge's carriers at 300 K", "program": "The DFT code and BoltzTraP2 26.3.1"}, "notes": ["A carrier's mass is the harmonic mean over directions.", "The distance to the next band is the least at one k-point, among the states within 0.1 eV of the edge.", "A density-of-states mass gives the effective density of states at 300 K, and can lie under the conductivity mass where a band isn't parabolic.", "Values are capped at 50 mₑ. A heavier mass is only rough, and the interpolation's noise can make it far too light.", "Coordinates of k are in the reciprocal axes of the conventional cell.", "The remaining notes are on the crystal's structure and ground state.", "In a crystal of molecules, the gap in r²SCAN+rVV10 was typically 35 to 45% narrower than by G₀W₀ in our tests."], "caution": "Some of these results are doubtful; see the notes after them.", "values": {"electron_mass_mₑ": 2.1, "electron_masses_by_direction_mₑ": {"at 18° from b": 1.3, "at 21° from a": 2.0, "at 13° from the normal to the ab plane": 6.2}, "electron_density_of_states_mass_mₑ": 2.2, "effective_density_of_conduction_states_at_300_K_per_cm3": 8.4e+19, "conduction_bottom_at": "zone-boundary point k = (0.5, −0.5, 0)", "distance_to_the_next_conduction_band_eV": 0.0, "hole_mass_mₑ": 14, "hole_masses_by_direction_mₑ": {"at 19° from [110]": 7.3, "at 10° from [1−10]": 15, "normal to the ab plane": "over 50"}, "hole_density_of_states_mass_mₑ": 8.9, "effective_density_of_valence_states_at_300_K_per_cm3": 6.7e+20, "valence_top_at": "zone-boundary point k = (0.5, −0.5, 0)", "distance_to_the_next_valence_band_eV": 0.02}, "structure": {"cell": {"a": 5.291, "b": 9.036, "c": 13.344, "alpha": 97.91, "beta": 102.33, "gamma": 95.69}, "sites": [["C", "2i", 0.0092, 0.2694, 0.2114], ["C", "2i", 0.0528, 0.2188, 0.0287], ["C", "2i", 0.1319, 0.7381, 0.9021], ["C", "2i", 0.1685, 0.5742, 0.6568], ["C", "2i", 0.2269, 0.5881, 0.9199], ["C", "2i", 0.3149, 0.8079, 0.2964], ["C", "2i", 0.3112, 0.0655, 0.7974], ["C", "2i", 0.3338, 0.8138, 0.6923], ["C", "2i", 0.3713, 0.1897, 0.4254], ["C", "2i", 0.3933, 0.2184, 0.8196], ["C", "2i", 0.3973, 0.9646, 0.3229], ["C", "2i", 0.4103, 0.9714, 0.7262], ["C", "2i", 0.4192, 0.7186, 0.2277], ["C", "2i", 0.4394, 0.734, 0.6184], ["H", "2i", 0.047, 0.7955, 0.0534], ["H", "2i", 0.0565, 0.8562, 0.5047], ["H", "2i", 0.0466, 0.4717, 0.6588], ["H", "2i", 0.099, 0.1676, 0.2229], ["H", "2i", 0.0618, 0.498, 0.902], ["H", "2i", 0.1299, 0.1141, 0.0439], ["H", "2i", 0.1672, 0.3638, 0.2338], ["H", "2i", 0.1813, 0.1354, 0.5924], ["H", "2i", 0.1635, 0.0192, 0.8335], ["H", "2i", 0.1718, 0.7611, 0.3348], ["H", "2i", 0.2192, 0.3073, 0.0427], ["H", "2i", 0.3013, 0.8259, 0.9202], ["H", "2i", 0.3084, 0.2891, 0.8722], ["H", "2i", 0.3287, 0.5933, 1.0008], ["H", "2i", 0.3332, 0.3835, 0.5199], ["H", "2i", 0.3584, 0.5977, 0.2113], ["H", "2i", 0.3598, 0.5567, 0.8705], ["N", "2i", 0.0949, 0.2085, 0.5484], ["N", "2i", 0.1582, 0.7084, 0.716], ["N", "2i", 0.2729, 0.2708, 0.4967], ["N", "2i", 0.2917, 0.0438, 0.3952], ["N", "2i", 0.3359, 0.5847, 0.5973]], "relaxed_in": "r²SCAN+rVV10", "starting_structure": "a measured one from the Crystallography Open Database"}, "ground_state": {"method": "r²SCAN+rVV10", "program": "dft", "energy_above_hull_meV_per_atom": 163, "magnetic_order": "none"}, "notes_on_the_results": {"notes": ["Holes, whose edge lies at the zone-boundary point k = (0.5, −0.5, 0): 7.26 mₑ at 19° from [110], 15.4 at 10° from [1−10] and 180 normal to the ab plane, with a harmonic mean of 14.4. Their density-of-states mass, with all bands and valleys, is 8.93 mₑ. At the edge's own wavevector, the next band lies 0.23 eV lower. Among the states within 0.1 eV of the edge, that vertical distance falls to about 0.02 eV."], "on_the_method": {"known_error": "We have no test on crystals of molecules or on bands as narrow as its holes', whose masses depend strongly on the functional, and whose real carriers often hop as small polarons."}}, "run_times": {"this_property": ["r²SCAN+rVV10 single point with band energies, 5 runs (72 atoms, 20 k-points): from 20 s (bands at 50 k-points) to 92 s (bands at 320 k-points) on 16 vCPUs, summing to 4.0 min.", "BoltzTraP2, band interpolation and Boltzmann transport (72 atoms, 5 bands, 506 irreducible k-points): 9 s on 4 vCPUs (AMD EPYC).", "Together these used 65 vCPU-minutes."]}}